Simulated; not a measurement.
{"property": "binding of a point defect to a dislocation", "host": "AlSb", "host_structure": "zinc-blende", "dislocation": "30° Shockley partial", "burgers_vector": "1/6⟨112⟩, 2.52 Å long", "line": "⟨110⟩", "glide_plane": "{111}", "core": "Al core", "form": "glide set, with its core atoms paired along the line", "defect": "Au in place of Al", "series": ["Substitutes for Al, and its vacancy, at the 30° Shockley partial (Al core) in AlSb, by defect", "Au in place of Al at the dislocations of AlSb, by dislocation"], "definition": "The defect's energy in the perfect crystal less that at its best place found at the core, each over the same cell without it, so that a positive value means attraction. The defect is defined by the atoms added and removed, and may take any shape. The main value has the Fermi level at the middle of each method's own gap, and on each side the charge that HSE06 makes stable there, among those found. The cores' own bands keep their filling.", "cell": "A periodic cell of 576 atoms, 17.5 Å long along the line, has two straight dislocations of opposite sign, joined by a ribbon of intrinsic stacking fault. Each lies 21 Å from the nearest other, and the cell was strained to cancel its mean stress, except along the line. The two cores are chemically unlike, and can carry opposite charges, which shifts each one's electrostatic potential. One dislocation takes the defect.", "method": "Plane-wave PAW DFT in our DFT code, at 0 K, with no vibrations or spin–orbit coupling. Every run has a cutoff of 330 eV (the middle of its fade, and below the program's default for many elements), with our DFT code's larger frozen core for Sb, and Gaussian smearing of 0.01 eV. r²SCAN relaxed the structures, at its own lattice. The values in HSE06 and a dielectric-dependent r²SCAN hybrid (9.7% exact exchange, which is 1/ε∞ in r²SCAN) are single points on those. Each supercell's energy follows our DFT code's search for lower electronic states, magnetic ones included. The reference is a perfect supercell of 576 atoms with the same length along the line. Forces are under 0.02 eV/Å, at the k-point (¼, ¼, ¼). Charged cells have Kumagai and Oba's correction, with r²SCAN's static permittivity (a mean of 11.6), and the two cells are aligned by the potential at the atoms farthest from the cores. A charge counts only where our own test finds its carriers bound to the defect, and not spread through the cell or along a core. A carrier that only a hybrid's own relaxation would trap is missed.", "search": "At the core the learned potential PET-MAD made 62 relaxations, from unlike sites and from random leaps. At each charge of the main search another learned potential relaxed 42 starts. DFT relaxed 20 structures: the lowest of those and some sites picked for their strain or bonding, and at other charges its own lowest and some with a bond opened. The perfect crystal was searched likewise, with 8 in DFT.", "known_errors": "This kind of calculation missed its small check against measurements. In Si, r²SCAN binds neutral O 44% and neutral B 90% more strongly than measured, and neutral Au 53% more weakly, though measurements average over sites. A weaker check of sites, mostly against images of nitride alloys, passed with 9 of 10: in eight cases in GaN, AlN and diamond (four from one experiment) r²SCAN puts the solute on the observed side of the core, as its size alone would, and in GaN it picks the dislocation that gathers more Al, but not the one that gathers more Mg. Binding energies in other hosts, and the charge levels, are unchecked. In 15 repeats, a cell with 1.8 times the atoms changed r²SCAN's binding by 0.025 eV (3%) on average, and by up to 0.08 eV (20%) for a charged dopant in GaAs. In 5, a longer line changed it by 0.016 eV (1%) on average. In 29 random cases, two searches from different seeds, one twice as wide and neither with exchanges of atoms, gave main values within 0.05 eV in 25. For a vacancy and an interstitial in SiC they differed by 0.6 and 0.7 eV (19 and 66%). In 6 cases the energy at some charge differed by over 0.1 eV, so the other charges and the levels are less sure. On 67 bindings in 14 semiconductors, r²SCAN in VASP differed by 0.024 eV (2%) on average, and at most by 0.18 eV (43%), for Cu in InP. That leaves out five in which VASP ended in another spin state, and those in which it gave no value. In 58 tests of r²SCAN, PBEsol and RPBE on small cells, these settings gave forces within 0.5% of those at 600 eV with the default cores.", "charge": {"at_the_core": 0, "in_the_perfect_crystal": -2}, "binding_energy_eV": {"r²SCAN": 0.83, "HSE06": 0.83, "dielectric-dependent r²SCAN hybrid": 0.85}, "by_charge": {"+2": {"r²SCAN at the core": "leaves holes in a band", "r²SCAN in the perfect crystal": "4 Sb at 2.68–2.69 Å, 0.0 μB, and metastable, as freeing carriers to a band gains 0.09 eV"}, "+1": {"r²SCAN at the core": "1 Al + 3 Sb at 2.59–2.74 Å, 1.0 μB, but not stable while the clean core is neutral, so the core itself may hold these carriers", "r²SCAN in the perfect crystal": "4 Sb at 2.68–2.70 Å, 3.0 μB"}, "0": {"r²SCAN at the core": "1 Al + 3 Sb at 2.53–2.74 Å, 0.0 μB", "r²SCAN in the perfect crystal": "4 Sb at 2.68–2.69 Å, 0.0 μB", "binding_eV": {"r²SCAN": 1.37, "HSE06": 1.48}}, "−1": {"r²SCAN at the core": "4 Sb at 2.70–2.73 Å, 1.0 μB", "r²SCAN in the perfect crystal": "4 Sb at 2.68–2.69 Å, 1.0 μB"}, "−2": {"r²SCAN at the core": "4 Sb at 2.69–2.72 Å, 0.0 μB", "r²SCAN in the perfect crystal": "4 Sb at 2.67 Å, 0.0 μB", "binding_eV": {"r²SCAN": 0.0}}}, "charge_levels": {"about": "Transitions between the charges that count, in eV above the perfect crystal's valence edge, so with no shallow, hydrogen-like ones. HSE06 has only the charges that r²SCAN makes stable in or near its gap, at the core or in the crystal. The core's are given only within the window in which the clean core stays neutral, as judged by the clean array's bands and by opening a bond to trap two carriers.", "r²SCAN": {"crystal's_gap": 1.52, "in_the_perfect_crystal": {"+1/0": 0.03, "0/−1": 0.32, "−1/−2": 0.65}, "window": [0.14, 1.0], "at_the_core": "none found", "binding_eV_with_the_Fermi_level_at_the_window's_ends": [1.37]}, "HSE06": {"crystal's_gap": 1.79, "in_the_perfect_crystal": {"+1/0": 0.07, "0/−1": 0.4, "−1/−2": 0.74}, "window": [0.28, 1.35], "at_the_core": {"0/−2": 1.3}, "binding_eV_with_the_Fermi_level_at_the_window's_ends": [1.48, 0.01]}}, "by_place": {"about": "r²SCAN's binding at each unlike place that it relaxed, with the charge 0 there and in the perfect crystal.", "columns": ["x from the core's middle (Å)", "y", "the clean site's volume (% over the crystal's)", "nearest atoms", "binding (eV)"], "rows": [[0.1, 0.6, -2.9, "1 Al + 3 Sb at 2.53–2.74 Å", 1.37], [0.1, 0.6, -3.7, "1 Al + 3 Sb at 2.54–2.75 Å", 1.35], [0.1, 0.5, -3.7, "3 Sb at 2.61–2.62 Å", 0.97], [2.0, -3.3, 4.5, "4 Sb at 2.69–2.75 Å", 0.6], [-0.9, 3.6, -4.9, "4 Sb + 2 Al at 2.67–3.32 Å", 0.25], [2.0, -3.4, 4.5, "4 Sb at 2.68–2.76 Å", 0.13], [-10.7, -10.4, 0.1, "4 Sb at 2.69 Å", 0.03, "between the dislocations"]]}, "structures_in_r²SCAN": {"about": "Of the main states. Atoms are given in Å from the guest, with z along the line, and at the core y normal to {111}. The crystal's nearest neighbours are 2.68 Å apart. A Löwdin charge depends on its basis, and suits only a comparison of the two places.", "clean_core": {"period_ang": 8.74, "in_8.74_ang_of_line": {"rings_of_3_4_5_or_7_atoms": {"5": 3}, "atoms_without_their_four_usual_neighbours": {"Al bonded to 1 Al and 3 Sb": 2}}, "shortest_and_longest_bonds_ang": {"Al–Sb": [2.63, 2.77], "Al–Al": [2.62, 2.62]}, "least_and_greatest_bond_angle_deg": [86, 129]}, "at_the_core": {"ang_from_the_core's_middle": 0.6, "side": "the extra half-plane's (compressed)", "clean_site's_Voronoi_volume_percent_over_the_crystal's": -2.9, "clean_site's_neighbours": {"Al": 1, "Sb": 3}, "electron's_potential_energy_at_the_clean_site_over_the_far_atoms'_eV": 0.76, "nearest_atoms": "1 Al + 3 Sb at 2.53–2.74 Å", "ang_off_its_site": 0.08, "host_atoms_that_moved_over_0.3_bonds": 0, "Lowdin_charge_e": 0.56, "moment_added_to_the_cell_muB": 0.0, "atoms": ["Au 0.00 0.00 0.00", "Al -0.25 0.06 2.52", "Sb -2.31 -1.26 -0.22", "Sb 0.06 2.60 -0.68", "Sb 2.01 -1.13 -1.49", "Al 3.42 -0.29 0.67", "Sb 2.12 -1.13 2.87", "Al -1.28 3.52 1.40", "Al -3.70 -0.31 1.83", "Al -3.36 -0.27 -2.58", "Sb -0.05 2.53 3.51", "Al 2.52 3.43 -1.03", "Al -2.02 -3.89 -0.04", "Sb 3.70 2.38 1.09", "Al -1.18 3.28 -2.92", "Al 1.92 -3.78 -1.79", "Sb -2.23 -1.13 3.93", "Sb -3.71 2.39 1.58"]}, "in_the_perfect_crystal": {"nearest_atoms": "4 Sb at 2.67 Å", "ang_off_its_site": 0.01, "host_atoms_that_moved_over_0.3_bonds": 0, "Lowdin_charge_e": 0.51, "moment_added_to_the_cell_muB": 0.0, "charge_correction_eV": 0.24, "atoms": ["Au 0.00 0.00 0.00", "Sb 1.26 -0.89 2.17", "Sb 0.00 2.67 0.00", "Sb -2.51 -0.89 0.00", "Sb 1.26 -0.89 -2.18", "Al 0.05 -0.03 4.34", "Al 0.05 -0.03 -4.34", "Al -1.23 3.57 2.14", "Al -3.78 -0.03 2.14", "Al -1.23 3.57 -2.14", "Al -3.78 -0.03 -2.14", "Al 2.47 3.57 0.00", "Al -2.54 -3.52 0.00", "Al 3.75 -0.04 2.21", "Al 1.28 -3.52 2.21", "Al 3.75 -0.04 -2.21", "Al 1.28 -3.52 -2.21"]}}, "run_times": ["r²SCAN relaxation of the host alone in the dipole's cell, with a search for lower electronic states, in our DFT code (576 atoms): 37 s on one H100.", "a search of a defect's sites and shapes, with the learned potential PET-MAD, 2 runs (576 atoms): 154 to 195 s each on 16 vCPUs (AMD EPYC, Intel Xeon).", "r²SCAN relaxation of the defect in the dipole's cell, with a search for lower electronic states, in our DFT code, 20 runs (576 atoms): 47 to 274 s each on one H100.", "relaxations with a learned potential, and not DFT, 10 runs (576 atoms): 3 to 8 s each on one shared H100.", "HSE06 single point of the defect in the dipole's cell, with a search for lower electronic states, in our DFT code, 3 runs (576 atoms): 72 to 82 s each on one H100.", "HSE06 single point of the host alone in the dipole's cell, with a search for lower electronic states, in our DFT code (576 atoms): 66 s on one H100.", "r²SCAN relaxation of carriers that the clean core traps, in the dipole's cell, with a search for lower electronic states, in our DFT code, 2 runs (576 atoms): 34 to 206 s each on one H100.", "HSE06 single point of carriers that the clean core traps, in the dipole's cell, with a search for lower electronic states, in our DFT code (576 atoms): 61 s on one H100.", "dielectric-dependent r²SCAN hybrid single point of the defect in the dipole's cell, with a search for lower electronic states, in our DFT code (576 atoms): 101 s on one H100.", "dielectric-dependent r²SCAN hybrid single point of the host alone in the dipole's cell, with a search for lower electronic states, in our DFT code (576 atoms): 89 s on one H100.", "r²SCAN relaxation of the host alone in the perfect supercell, with a search for lower electronic states, in our DFT code (576 atoms): 31 s on one H100.", "r²SCAN relaxation of the defect in the perfect supercell, with a search for lower electronic states, in our DFT code, 8 runs (576 atoms): 45 to 266 s each on one H100.", "HSE06 single point of the defect in the perfect supercell, with a search for lower electronic states, in our DFT code, 5 runs (576 atoms): 75 to 481 s each on one H100.", "HSE06 single point of the host alone in the perfect supercell, with a search for lower electronic states, in our DFT code (576 atoms): 67 s on one H100.", "dielectric-dependent r²SCAN hybrid single point of the defect in the perfect supercell, with a search for lower electronic states, in our DFT code (576 atoms): 102 s on one H100.", "dielectric-dependent r²SCAN hybrid single point of the host alone in the perfect supercell, with a search for lower electronic states, in our DFT code (576 atoms): 93 s on one H100."]}